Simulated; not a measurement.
{"formula": "Mg7Zr2", "space_group": "P-31m", "property": "a calculation that gave no result", "of": {"calculation": "magnetocrystalline anisotropy", "settings": {"functional": "r2SCAN", "self-consistent": false}}, "method": {"name": "magnetocrystalline anisotropy, for the crystal as relaxed in r²SCAN", "program": "dft"}, "notes": ["The remaining notes are on the crystal's structure and ground state.", "r²SCAN can give a metal moments that are too large, or that the real one lacks, and can choose the wrong order."], "structure": {"cell": {"a": 5.492, "c": 7.841}, "sites": [["Mg", "1a", 0, 0, 0], ["Mg", "6k", 0.3339, 0, 0.3305], ["Zr", "2c", "1/3", "2/3", 0]], "relaxed_in": "r²SCAN", "starting_structure": "a calculated one from the Alexandria database"}, "ground_state": {"method": "r²SCAN", "program": "dft", "energy_above_hull_meV_per_atom": 73, "magnetic_order": "ferromagnetic"}, "notes_on_the_results": {"notes": ["The anisotropy is not settled, since the spins' response to spin–orbit coupling could not be solved."]}, "run_times": {"this_calculation": ["r²SCAN single point with force-theorem magnetic anisotropy, stopped by an error (9 atoms, 245 k-points, spin-polarised): 23 s on 16 vCPUs (AMD EPYC)."]}}